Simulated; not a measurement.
{"formula": "CaIr2In3", "space_group": "Cmcm", "property": "Bader charges", "method": {"name": "r²SCAN, with Bader's analysis of the density", "program": "our DFT code", "known_error": "In our tests on over 100 crystals, our DFT code's and VASP's mean charges of an element differed by 0.01 e in the median, and by about 0.3 e at most, in perchlorates, where our DFT code's match a calculation with all the electrons."}, "notes": ["Sites are numbered by element in the order of the structure's list, and are given only where an element's atoms differ by 0.05 e or more.", "A Bader charge is not an oxidation state: in a salt it's usually smaller, and in an alloy it also counts how the atoms share the space.", "Our own script averages the atoms' charges, and gives any maximum of the density on a bond between two like atoms of a non-metal or metalloid to those atoms.", "Electrons between the atoms, as in an electride, count as an atom's unless the density has a maximum there.", "The values leave out spin–orbit coupling."], "values": {"mean_charges_e": {"Ca": 1.37, "Ir": -1.26, "In": 0.38}, "charges_of_unlike_sites_e": {"In1": 0.49, "In2": 0.33}, "mean_basin_volumes_Å3": {"Ca": 14.5, "Ir": 24.4, "In": 21.2}}, "structure": {"cell": {"a": 9.708, "b": 8.84, "c": 5.909}, "sites": [["Ca", "4c", 0, 0.0991, 0.25], ["Ir", "8e", 0.2691, 0, 0], ["In", "4c", 0, 0.466, 0.25], ["In", "8g", 0.1757, 0.7635, 0.25]], "relaxed_in": "r²SCAN", "starting_structure": "a calculated one from the Alexandria database"}, "ground_state": {"method": "r²SCAN", "program": "our DFT code", "energy_above_hull_meV_per_atom": 51, "magnetic_order": "none"}, "run_times": {"this_property": ["Our DFT code, r²SCAN single point with Bader charges (12 atoms, 360 k-points): 12 s on 16 vCPUs (AMD EPYC)."]}}